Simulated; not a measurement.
{"property": "hyperfine couplings of a paramagnetic defect, as ESR and ENDOR would see them", "host": "bixbyite In₂O₃", "formula": "In2O3", "defect": "a vacancy of In", "symbol": "v_In", "charge": 1, "spin_S": "1", "lies_on": "site 2 of In's 2 kinds (6 O at a mean 2.19 Å in the crystal)", "method": "Every coupling is calculated by DFT, and not measured, in the plane-wave PAW program VASP 6.6.1 (a patched build), with the tensors as in Szász, Hornos, Marsman and Gali (Phys. Rev. B 88, 075202). Each is under its method's name: the screened hybrid HSE06; DD-PBE0, an unscreened hybrid with a share of 1/ε∞ = 0.232 of exact exchange (with ε∞ from r²SCAN in our DFT code); the meta-GGA r²SCAN; or the GGA PBEsol. With less exact exchange a trapped carrier tends to spread further. The cell has 160 sites, on r²SCAN's lattice from our DFT code, with the Γ point alone, a cutoff of 400 eV and the PAW files In_d and O. The starting structure and the spin came from an earlier search over sites, shapes and spins, in r²SCAN and HSE06 in our DFT code. HSE06 relaxed it at that spin, aiming at forces under 0.05 eV/Å. Each method was then made self-consistent at that one structure and spin, from HSE06's orbitals. The contact term includes VASP's perturbative term for the core's polarisation at O, which VASP finds with a GGA's potential in every method. It leaves out the frozen core's polarisation at In. No zero-field splitting is given, since this method can't give one for spins on heavier atoms or on separate anions. The calculation is scalar-relativistic, with no spin–orbit coupling, and so has no g shift and no orbital term. It has no vibrations either. Nuclear spins, moments and abundances are from EasySpin's table, after Stone (IAEA INDC(NDS)-0658 and 0650).", "lab_check": "For nuclei other than transition-metal guests' own, the method passed its check against 73 measured couplings of 45 centres: HSE06's median error in a coupling's size was 7%, with 65 within 30%. DD-PBE0's was 7%, r²SCAN's 10% and PBEsol's 19%. HSE06's median error in 16 measured quadrupole couplings' sizes was 8%, and 58 of 71 centres had the point group of their source's model. Signs weren't checked, and many of the measured values were read from abstracts or from others' tables. Another 8 measured centres have no finished calculation.", "known_error": "In tests in HSE06 on a few centres, the largest coupling of the atom with the most spin changed by up to 7% in a cell twice as large (5 centres, in SiC, AlN, Si₃N₄ and HfO₂), by up to 3% with a higher cutoff and finer grids (9 centres), and by under 1% when relaxed further (10). In the first two of those tests, weaker couplings changed by up to 11% and 6%. All of those were at the Γ point. For five more centres in smaller cells of InGaZnO₄, In₂O₃ and ZnO, three of them at a mean-value point, the higher cutoff and finer grids changed none by over 4%. In narrower gaps the spin reaches further, and the errors are larger: for Se⁺ in Si, in PBEsol, 512 sites on a mesh changed the nearest Si's coupling by about 20%, and a weaker one by over a factor of two. Each PAW file was tested on a few small radicals or free ions, against all-electron X2C in PySCF in the same functional, with the coupling's operator by our own code. Each isotope below has VASP's error in a for the worst test with s-like spin, and for the worst with pure p or d spin, whose a comes from polarisation alone, where there was such a test. Those errors are percentages of the all-electron HSE06 value, and a positive one lies on the side away from zero. With p or d spin, much of r²SCAN's and PBEsol's difference from HSE06 in a is this error in the core's treatment, so b and the atoms' spins compare the functionals more fairly. The field gradients weren't tested in that way. Quadrupole couplings of B, Zn, Ga, Ge and In may be somewhat off. Searching 61 defects again, with three times the random moves, found a lower state at 7 of their 183 stable charges (4%).", "definitions": "Couplings are for H = S·A·I, with the state's whole spin S, and include the sign of the isotope's magnetic moment. The isotropic part a is the contact term. The axial part b is half of the dipolar principal value of largest size, so an axial tensor has a + 2b along its axis and a − b across it. At g = 2, 28.0 MHz splits a line by 1 mT. Vzz is the electric field gradient's principal value of largest size, and η is |Vxx − Vyy|/|Vzz|. In the methods other than HSE06, b and Vzz are from the principal values whose axes lie nearest to HSE06's. An atom's spin is the net spin, in electrons, of all the space that is nearer to it than to any other atom, so a vacancy's is shared among its neighbours. The parts by angular momentum are those within its PAW sphere, which misses much of a diffuse orbital and can take in some of a neighbour's. Places are in Å from the defect's middle. They and the axes are in the Cartesian frame of the primitive cell below. A small v is a vacancy.", "notes": ["The search met a lower state, at this charge or another, in which the host had rearranged further or another defect had formed. That state wasn't taken as a start.", "The search left doubts about this state, such as whether the rearranged host holds its carrier as much as the defect does, or whether it's the lowest."], "structure_in_HSE06": {"in_words": "A 6-fold site of In is empty. Of the host's other atoms, these have drawn together: O–O from 2.96 to 1.31 Å. Of the host's other atoms, these have drawn apart: In–O from 2.23 to 3.14 Å and O–In from 2.23 to 3.16 Å.", "atoms_as_element_x_y_z_spin": ["O 1.77 -0.42 0.50 0.48", "O 1.78 0.46 -0.47 0.48", "O -1.20 -1.48 1.30 0.03", "O -1.19 1.53 -1.26 0.01", "O -0.91 -1.47 -1.76 0.00", "O -0.91 1.43 1.82 0.91"]}, "spin_on_all_atoms_by_element": {"HSE06": {"In": -0.02, "O": 2.02}, "DD-PBE0": {"In": -0.02, "O": 2.02}, "r²SCAN": {"In": -0.03, "O": 2.03}, "PBEsol": {"In": -0.02, "O": 2.02}}, "isotopes": {"¹⁷O": {"I": "5/2", "γ/2π_MHz/T": -5.774, "Q_barn": -0.0256, "natural_abundance_percent": 0.038, "tests_on_radicals": {"with s-like spin": {"all_electron_a_in_HSE06_MHz": -275, "VASP's_error_percent": {"HSE06": 3, "r²SCAN": 15, "PBEsol": 6}}, "with pure p spin": {"all_electron_a_in_HSE06_MHz": -58.8, "VASP's_error_percent": {"HSE06": 5, "r²SCAN": 69, "PBEsol": 19}}, "VASP's_error_in_b_in_HSE06_percent": 2}}, "¹¹⁵In": {"I": "9/2", "γ/2π_MHz/T": 9.386, "Q_barn": 0.77, "natural_abundance_percent": 95.71, "tests_on_radicals": {"with s-like spin": {"all_electron_a_in_HSE06_MHz": 3007, "VASP's_error_percent": {"HSE06": -3, "r²SCAN": 0, "PBEsol": 1}}, "with pure p spin": {"all_electron_a_in_HSE06_MHz": -489, "VASP's_error_percent": {"HSE06": -3, "r²SCAN": 2, "PBEsol": -2}}, "VASP's_error_in_b_in_HSE06_percent": 0}}}, "about_the_shells": "No symmetry was imposed on the runs. The approximate point group has those of the crystal's operations that keep the nearby atoms within 0.07 Å (0.2 Å in a flexible network, if its bonds match), and the main spins and their couplings within 15%, in HSE06 or on a mesh if one was run. Spins and tensors are averaged over it, since the supercell and its k-point often have less symmetry than the defect. Where they split like nuclei by more than that, the group found is too low. A shell is the nuclei of one element that lie about as far from the defect's middle and whose principal values match within about 5% of the largest, by symmetry or by chance. Its values are their mean, and its place, neighbours and axis are those of one of them. Only the defect's own atoms, those with the most spin and the most strongly coupled are given, and none that lies nearly as close to the defect's image in the next cell. The values are for one frozen structure, whose spin can be gathered on fewer atoms than ESR finds. A real centre that hops or tunnels between like distortions shows their average, and one on another of the host's sites may differ.", "approximate_point_group": "C1", "shells": [{"nucleus": "¹⁷O", "count": 1, "role": "the one with the most spin in HSE06", "place_Å": "-0.91 1.43 1.82", "neighbours": "3 In at 2.17 to 2.29 Å", "spin_on_each_atom": {"HSE06": 0.91, "DD-PBE0": 0.903, "r²SCAN": 0.77, "PBEsol": 0.548}, "spin_in_its_sphere_in_HSE06": {"s": 0.013, "p": 0.713}, "isotropic_a_MHz": {"HSE06": -24.0, "DD-PBE0": -23.3, "r²SCAN": -43.8, "PBEsol": -9.92}, "core's_part_of_a_in_HSE06_MHz": 56.2, "axial_b_MHz": {"HSE06": -65.3, "DD-PBE0": -65.0, "r²SCAN": -56.3, "PBEsol": -38.7}, "principal_values_in_HSE06_MHz": [-155, 41.5, 41.1], "axis_of_b_in_HSE06": "-0.56 0.62 0.55", "quadrupole_coupling_eQVzz/h_MHz": {"HSE06": -14.5, "DD-PBE0": -14.4, "r²SCAN": -11.8, "PBEsol": -6.49}, "η_in_HSE06": 0.19}, {"nucleus": "¹⁷O", "count": 2, "place_Å": "1.78 0.46 -0.47", "from_the_nearest_atom_with_the_most_spin_Å": 3.66, "neighbours": "1 O at 1.31 Å and 1 In at 2.47 Å", "spin_on_each_atom": {"HSE06": 0.479, "DD-PBE0": 0.478, "r²SCAN": 0.467, "PBEsol": 0.465}, "spin_in_its_sphere_in_HSE06": {"s": 0.009, "p": 0.399}, "isotropic_a_MHz": {"HSE06": -24.1, "DD-PBE0": -23.0, "r²SCAN": -35.0, "PBEsol": -12.0}, "core's_part_of_a_in_HSE06_MHz": 35.0, "axial_b_MHz": {"HSE06": -42.0, "DD-PBE0": -41.9, "r²SCAN": -40.9, "PBEsol": -37.0}, "principal_values_in_HSE06_MHz": [-108, 19.3, 16.5], "axis_of_b_in_HSE06": "1.00 -0.01 0.02", "quadrupole_coupling_eQVzz/h_MHz": {"HSE06": -14.0, "DD-PBE0": -14.0, "r²SCAN": -14.1, "PBEsol": -13.4}, "η_in_HSE06": 0.97}, {"nucleus": "¹¹⁵In", "count": 1, "place_Å": "0.41 2.98 2.59", "from_the_nearest_atom_with_the_most_spin_Å": 2.17, "neighbours": "6 O at 2.13 to 2.20 Å", "spin_on_each_atom": {"HSE06": -0.004, "DD-PBE0": -0.004, "r²SCAN": -0.004, "PBEsol": -0.002}, "spin_in_its_sphere_in_HSE06": {"s": -0.005, "p": -0.006, "d": 0.003}, "isotropic_a_MHz": {"HSE06": -59.9, "DD-PBE0": -59.5, "r²SCAN": -68.2, "PBEsol": -54.5}, "axial_b_MHz": {"HSE06": 0.46, "DD-PBE0": 0.47, "r²SCAN": 0.51, "PBEsol": 0.51}, "principal_values_in_HSE06_MHz": [-60.7, -60.0, -59.0], "axis_of_b_in_HSE06": "0.58 0.72 -0.39", "quadrupole_coupling_eQVzz/h_MHz": {"HSE06": -117, "DD-PBE0": -117, "r²SCAN": -111, "PBEsol": -114}, "η_in_HSE06": 0.42}, {"nucleus": "¹¹⁵In", "count": 1, "place_Å": "-2.27 -0.12 2.51", "from_the_nearest_atom_with_the_most_spin_Å": 2.18, "neighbours": "6 O at 2.11 to 2.23 Å", "spin_on_each_atom": {"HSE06": -0.006, "DD-PBE0": -0.006, "r²SCAN": -0.007, "PBEsol": -0.006}, "spin_in_its_sphere_in_HSE06": {"s": -0.004, "p": -0.006, "d": -0.001}, "isotropic_a_MHz": {"HSE06": -42.3, "DD-PBE0": -41.8, "r²SCAN": -47.3, "PBEsol": -49.5}, "axial_b_MHz": {"HSE06": -0.97, "DD-PBE0": -0.96, "r²SCAN": -1.07, "PBEsol": -0.77}, "principal_values_in_HSE06_MHz": [-44.2, -41.9, -40.8], "axis_of_b_in_HSE06": "0.63 0.76 -0.12", "quadrupole_coupling_eQVzz/h_MHz": {"HSE06": 170, "DD-PBE0": 169, "r²SCAN": 157, "PBEsol": 160}, "η_in_HSE06": 0.3}, {"nucleus": "¹¹⁵In", "count": 1, "place_Å": "-2.19 2.51 0.27", "from_the_nearest_atom_with_the_most_spin_Å": 2.29, "neighbours": "6 O at 2.07 to 2.29 Å", "spin_on_each_atom": {"HSE06": -0.004, "DD-PBE0": -0.004, "r²SCAN": -0.005, "PBEsol": -0.004}, "spin_in_its_sphere_in_HSE06": {"s": -0.003, "p": -0.004, "d": 0.001}, "isotropic_a_MHz": {"HSE06": -36.3, "DD-PBE0": -36.1, "r²SCAN": -47.9, "PBEsol": -53.0}, "axial_b_MHz": {"HSE06": -0.55, "DD-PBE0": -0.54, "r²SCAN": -0.62, "PBEsol": -0.38}, "principal_values_in_HSE06_MHz": [-37.4, -35.9, -35.5], "axis_of_b_in_HSE06": "0.66 -0.46 0.59", "quadrupole_coupling_eQVzz/h_MHz": {"HSE06": 142, "DD-PBE0": 142, "r²SCAN": 139, "PBEsol": 144}, "η_in_HSE06": 0.98}, {"nucleus": "¹¹⁵In", "count": 2, "place_Å": "2.96 0.08 2.60", "from_the_nearest_atom_with_the_most_spin_Å": 4.17, "neighbours": "6 O at 2.12 to 2.47 Å", "spin_on_each_atom": {"HSE06": -0.001, "DD-PBE0": -0.001, "r²SCAN": -0.001, "PBEsol": 0.0}, "spin_in_its_sphere_in_HSE06": {"s": -0.001, "p": -0.001, "d": 0.001}, "isotropic_a_MHz": {"HSE06": -15.9, "DD-PBE0": -15.6, "r²SCAN": -19.2, "PBEsol": -18.6}, "axial_b_MHz": {"HSE06": 0.33, "DD-PBE0": 0.34, "r²SCAN": 0.23, "PBEsol": 0.41}, "principal_values_in_HSE06_MHz": [-16.4, -16.1, -15.2], "axis_of_b_in_HSE06": "0.47 -0.10 0.88", "quadrupole_coupling_eQVzz/h_MHz": {"HSE06": 214, "DD-PBE0": 213, "r²SCAN": 199, "PBEsol": 199}, "η_in_HSE06": 0.36}, {"nucleus": "¹¹⁵In", "count": 2, "place_Å": "3.00 2.64 -0.25", "from_the_nearest_atom_with_the_most_spin_Å": 4.58, "neighbours": "5 O at 2.10 to 2.19 Å", "spin_on_each_atom": {"HSE06": -0.001, "DD-PBE0": -0.001, "r²SCAN": -0.001, "PBEsol": 0.0}, "spin_in_its_sphere_in_HSE06": {"s": -0.001, "p": -0.001, "d": 0.001}, "isotropic_a_MHz": {"HSE06": -14.6, "DD-PBE0": -14.4, "r²SCAN": -16.2, "PBEsol": -15.5}, "axial_b_MHz": {"HSE06": 0.35, "DD-PBE0": 0.36, "r²SCAN": 0.25, "PBEsol": 0.46}, "principal_values_in_HSE06_MHz": [-15.3, -14.7, -13.9], "axis_of_b_in_HSE06": "0.64 0.76 -0.14", "quadrupole_coupling_eQVzz/h_MHz": {"HSE06": 292, "DD-PBE0": 291, "r²SCAN": 276, "PBEsol": 276}, "η_in_HSE06": 0.22}, {"nucleus": "¹⁷O", "count": 1, "place_Å": "-1.20 -1.48 1.30", "from_the_nearest_atom_with_the_most_spin_Å": 2.98, "neighbours": "3 In at 2.07 to 2.13 Å", "spin_on_each_atom": {"HSE06": 0.034, "DD-PBE0": 0.036, "r²SCAN": 0.091, "PBEsol": 0.132}, "spin_in_its_sphere_in_HSE06": {"s": 0.001, "p": 0.031}, "isotropic_a_MHz": {"HSE06": -2.96, "DD-PBE0": -2.93, "r²SCAN": -7.03, "PBEsol": -3.86}, "core's_part_of_a_in_HSE06_MHz": 2.54, "axial_b_MHz": {"HSE06": -2.69, "DD-PBE0": -2.88, "r²SCAN": -6.91, "PBEsol": -9.38}, "principal_values_in_HSE06_MHz": [-8.35, -0.83, 0.29], "axis_of_b_in_HSE06": "0.46 0.88 -0.11", "quadrupole_coupling_eQVzz/h_MHz": {"HSE06": 5.57, "DD-PBE0": 5.52, "r²SCAN": 4.41, "PBEsol": 3.67}, "η_in_HSE06": 0.29}], "agreement_between_methods": {"about": "Each is against HSE06. The overlap is 1 − Σ|s − s′|/Σ(|s| + |s′|) over all atoms, and is 1 where their spins are the same. The counts and the mean are over the shells above that have a principal value of 5 MHz or more in HSE06, and the mean is of the changes' sizes, in the principal value whose axis lies nearest to that of HSE06's largest. DD-PBE0 has nearly HSE06's share of exact exchange in this host, so their agreement is little test.", "DD-PBE0": {"overlap_of_the_atoms'_spins": 1.0, "shells_with_the_same_sign_of_a": "8 of 8", "same_strongest_shell": true, "mean_change_in_the_largest_principal_value_percent": 1}, "r²SCAN": {"overlap_of_the_atoms'_spins": 0.92, "shells_with_the_same_sign_of_a": "8 of 8", "same_strongest_shell": true, "mean_change_in_the_largest_principal_value_percent": 31}, "PBEsol": {"overlap_of_the_atoms'_spins": 0.81, "shells_with_the_same_sign_of_a": "8 of 8", "same_strongest_shell": true, "mean_change_in_the_largest_principal_value_percent": 41}}, "host_crystal": {"space_group": "Ia-3", "primitive_cell_Å": ["5.0785 5.0785 5.0785", "5.0785 -5.0785 -5.0785", "-5.0785 5.0785 -5.0785"], "supercell_matrix": [[-1, 1, 0], [-1, -1, -2], [-1, -2, -1]], "nearest_image_Å": 14.4}, "run_times": ["a rough start in PBEsol or PBEsol+U, an HSE06 relaxation, and the couplings in HSE06 and then in the three other methods, in VASP (159 atoms): 13,126 s on 32 vCPUs (AMD EPYC)."]}